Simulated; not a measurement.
{"formula": "Ni5O8", "space_group": "Imm2", "property": "magnetic ground state among collinear orders", "method": {"name": "r²SCAN+U (U = 2.4 eV on Ni)", "program": "dft", "known_error": "On oxides and halides with a U in our tests, it told rightly whether a magnet has a net moment or is an antiferromagnet in 158 of 184, missed measured ordered moments by 0.3 μB on average, and gave an order to 10 of 11 that really have none. Its competing phases and elements may have used one too. Put on one zero, their energies agreed within 0.13 meV per atom in nine of ten, but about one magnetic run in fifty ended in another state."}, "notes": ["The moments are spins alone, and a site's is that within a sphere whose radius is about 0.4 of its atom's shortest bond.", "A label such as Ni1 counts that element's sites, in the structure's order.", "In our tests on oxides of divalent Mn or Ni, the gap in r²SCAN with a U was mostly too narrow, by up to 1.8 eV.", "With a U, an order of the d orbitals can distort a crystal far more than it really does."], "caution": "Some of these results are doubtful; see the notes after them.", "values": {"magnetic_order": "ferrimagnetic", "kind_of_order_is_decided_in_this_method": true, "net_moment_μB_per_formula_unit": 0.0, "site_moments_μB": {"Ni1": 1.66, "Ni3": -1.03, "O2": 0.09, "O3": -0.09, "O1": 0.17}, "list_of_orders": [{"order": "the ground state's order (spins opposed in none of the Ni3–Ni3 pairs at 2.83 Å, none at 2.89 Å, all of the Ni1–Ni3 pairs at 3.29 Å and all at 3.43 Å)", "energy_meV_per_magnetic_atom": 0}, {"order": "spins opposed in none of the Ni3–Ni3 pairs at 2.83 Å, none at 2.89 Å, half of the Ni1–Ni3 pairs at 3.29 Å and all at 3.43 Å", "energy_meV_per_magnetic_atom": 1.5}, {"order": "spins opposed in none of the Ni3–Ni3 pairs at 2.83 Å, all at 2.89 Å, half of the Ni1–Ni3 pairs at 3.29 Å and all at 3.43 Å", "energy_meV_per_magnetic_atom": 3.5}, {"order": "spins opposed in all of the Ni3–Ni3 pairs at 2.83 Å, all at 2.89 Å, half of the Ni1–Ni3 pairs at 3.29 Å and half at 3.43 Å", "energy_meV_per_magnetic_atom": 14.8}]}, "structure": {"cell": {"a": 5.572, "b": 5.715, "c": 8.225}, "sites": [["Ni", "2a", 0, 0, 0], ["Ni", "4c", 0.2448, 0, 0.3738], ["Ni", "4d", 0, 0.2475, 0.6196], ["O", "4c", 0.2205, 0, 0.597], ["O", "4c", 0.2747, 0, 0.1435], ["O", "4d", 0, 0.2144, 0.3714], ["O", "4d", 0, 0.2824, 0.873]], "relaxed_in": "r²SCAN+U (U = 2.4 eV on Ni)", "starting_structure": "a guess, made by putting other elements into another crystal's structure, and relaxing or resizing it with learned potentials"}, "ground_state": {"method": "r²SCAN+U", "program": "dft", "energy_above_hull_meV_per_atom": 114}, "notes_on_the_results": {"notes": ["By their coarse meshes of k-points, the list's energies can be several meV off.", "The crystal's relaxation began in space group F-43m with 13 atoms in the primitive cell, and didn't keep that symmetry.", "Another structure of this formula, one built by analogy with a form of Mn₅O₈, in space group C2/m, lies 31 meV per atom below the crystal.", "Spins are parallel out to 2.89 Å, and opposed in all of the Ni1–Ni3 pairs at 3.29 Å and in all at 3.43 Å.", "This is the lowest state found from ten collinear starts. The list's distances and energies, per magnetic atom, are from rougher runs with fewer k-points, on the structure relaxed from parallel spins. Some spins of a parallel start turned over by themselves, so there is no relaxed parallel state to compare with. The list leaves out further states, from +6.1 up. The atoms that count as magnetic here are 3/5 of the Ni.", "The electrons with a U may settle in several states, and this is the lowest that a search found in this cell. The orbitals with a U have less symmetry than the starting structure, and the atoms were free to follow. A run that starts from free atoms' orbitals, with high parallel spins, ends instead in a metal with moments of 0.8 μB. That lies 156 meV per atom above the lowest state that a search of the orbitals finds, with both on a starting guess that a learned potential had relaxed and DFT hadn't."]}}